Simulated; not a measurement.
{"formula": "Ti6NbCo5", "space_group": "Immm", "property": "magnetocrystalline anisotropy and orbital moments", "method": {"name": "r²SCAN with spin–orbit coupling, in the projected form, by second variation, summed by tetrahedra", "program": "dft", "known_error": "On 20 ferromagnetic metals in our tests, given their measured structures and orders, it had the measured easy direction for 16 and the anisotropy constant within a factor of two for 10, but another order can reverse its sign. r²SCAN has no unique form for spins that can tilt. On 60 random magnets with small cells, in the DFT code but with smearing, older PAW data and coarser k-meshes, the spin–orbit part in its multicollinear form, which we trust less, differed from the projected form's by a median of 21%, and had the other sign for 6. In the projected form, second variation came within 10% of self-consistent runs for 56 of the 58 of those that had both."}, "notes": ["The anisotropy is for 0 K, and includes the dipolar energy. We haven't tested the orbital moments against measurements.", "An element's sites are numbered as they come in the structure.", "The remaining notes are on the crystal's structure and ground state.", "r²SCAN puts the magnetic metals Cr, Fe and Co too low in energy beside many of their compounds, so one that has been made can seem unstable, most of all where that element is among its competing phases.", "r²SCAN can give a metal moments that are too large, or that the real one lacks, and can choose the wrong order."], "caution": "Some of these results are doubtful; see the notes after them.", "values": {"anisotropy_constant_MJ_per_m3": 0.0083, "anisotropy_energy_meV_per_magnetic_atom": 0.0017, "easy_axis": "a", "hard_axis": "b", "direction_is_clear_of_the_k_point_error": false, "spin_magnetisation_T": 0.18, "orbital_moments_μB": {"spins along a": {"Ti1": -0.013, "Ti2": -0.012, "Co1": 0.044, "Co2": 0.044, "Co3": 0.043}, "spins along c": {"Ti1": -0.011, "Ti2": -0.013, "Co1": 0.045, "Co2": 0.043, "Co3": 0.043}}}, "structure": {"cell": {"a": 4.277, "b": 6.056, "c": 12.853}, "sites": [["Ti", "4g", 0, 0.2568, 0], ["Ti", "8l", 0, 0.2471, 0.3308], ["Nb", "2b", 0, 0.5, 0.5], ["Co", "2c", 0.5, 0.5, 0], ["Co", "4i", 0, 0, 0.17], ["Co", "4j", 0.5, 0, 0.3312]], "relaxed_in": "r²SCAN", "starting_structure": "a calculated one from the Alexandria database"}, "ground_state": {"method": "r²SCAN", "program": "dft", "energy_above_hull_meV_per_atom": 63, "magnetic_order": "ferromagnetic"}, "notes_on_the_results": {"notes": ["Spin–orbit coupling is added to the collinear state by second variation. In r²SCAN the spin moments within atomic spheres are Ti1 −0.31, Ti2 −0.36, Co1 1.25, Co2 1.19, Co3 1.36 μB. The magnetic atoms are taken to be those of Co1, Co2 and Co3.", "The easiest direction comes out as a. Spins along c cost 0.0017 meV per magnetic atom more, and along b, the hardest, 0.0111. The barrier between the first two is K = 0.0083 MJ/m³, to within about 0.0096 from the k-points and how they are summed. K is too near its error, so which direction is easier isn't settled.", "In meV per magnetic atom, the energy along c less that along a is made of +0.0015 from spin–orbit coupling in second variation with smearing, +0.0000 from removing the smearing and +0.0002 from the dipolar fields between the atoms (without a sample's shape). Half the change in each element's spin–orbit energy is Ti −0.0012, Nb −0.0004, Co +0.0033. That splits what two elements cause together equally between them, and would add up to the first part if second order were exact.", "Orbital moments are means over a site's atoms, projected on orthogonalised (Löwdin) atomic orbitals, in second variation, and positive where parallel to the atom's spin.", "The anisotropy field 2|K|/M would be 0.113 T and the hardness 0.55, but no field, magnetic hardness or energy product is given as a value, since K's sign isn't settled.", "The dipolar part is summed over the spin density of the run without spin–orbit coupling. It leaves out each atom's field on itself, taking an atom to be all the points that lie nearest to it.", "In its projected form, r²SCAN sees the spin density only along the direction that is being tested, so a tilt of the spins away from that direction has no exchange field.", "The finest k-mesh has 1,944 points. The directions' energies are summed on it by tetrahedra, which have no smearing but converge more slowly with the k-mesh. The density, the spin and orbital moments and the elements' shares have a Gaussian smearing of 0.1 eV. The PAW data and the cutoff, of 561 eV, are the defaults of the DFT code."]}, "run_times": {"this_property": ["r²SCAN single point (12 atoms, 243 k-points, spin-polarised): 38 s on 4 vCPUs (Intel Xeon).", "NumPy and SciPy, dipolar sum over the spin density: 8 s on 4 vCPUs (Intel Xeon).", "r²SCAN single point with force-theorem magnetic anisotropy, continued from the converged state (12 atoms, 243 k-points, 1,944-point k-mesh for the non-self-consistent bands, spin-polarised): 5.3 min on 4 vCPUs (Intel Xeon).", "Together these used 24 vCPU-minutes."]}}